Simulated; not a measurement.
{"subject": "Segregation of Sb in place of Si to the (111) twin boundary of NiSi (MnP type)", "series": ["Guests in place of Si at the (111) twin boundary of NiSi (MnP type), in which the guest changes", "Sb in place of Si at the grain boundaries of NiSi (MnP type), in which the boundary changes"], "method": "Plane-wave PAW r²SCAN, at a cutoff of 480 eV, with no spin–orbit coupling, zero-point energy or entropy. The periodic cell has 240 sites and one guest for every 1.14 nm² of the boundary, 10.1 Å from its images. Its size is fixed, and its second boundary, whose atoms are held, is 12.7 Å away. The learned potential PET-MAD proposed forms at the boundary from 36 starts. r²SCAN relaxed 5 of those forms, mostly the likeliest to be lowest. The perfect crystal, in a cell of 96 sites, was searched likewise. Throughout, the perfect crystal included, the guest replaces one Si atom. It may prefer another sort of site, which isn't compared here. A guest beside a vacancy wasn't tried, and a large one may lie lower there. Relaxations ran to 0.015 eV/Å, looser than the program's default, on 4 k-points with a Gaussian smearing of 0.25 eV. Each energy is a single point on 21 k-points, at a smearing of 0.15 eV, with a search for lower electronic states, extrapolated to no smearing. In those the program solves a few k-points and interpolates to the rest, which isn't its default, and the search's trials take a coarser mesh. The other cells' meshes are about as dense. The other methods are such single points on r²SCAN's lowest structures, scaled to their own volume of NiSi: PBEsol (360 eV, lengths × 0.9978) and RPBE (360 eV, lengths × 1.0162). Neighbours are an element's atoms up to 1.25 times as far as its nearest. A segregation energy is a form's energy less that of the guest's lowest form in the perfect crystal, so a negative one means that the boundary binds it. Whether the guest would dissolve or precipitate isn't tested.", "known_errors": "In our tests on 6 cases in conducting compounds, twice the area moved the lowest segregation energy by 0.03 eV on average (3% of the mean size, and at most 0.05 eV), and the change in the work of separation by 0.02 eV on average (2% of the mean size, and at most 0.03 eV). Harder searches on other potentials found a form over 0.05 eV lower, in the bulk or at the boundary, in 1 of 20 random cases, and on the faces in 1 of 20. The wider cells were of NiAl, RuAl and TiN, the searches were in those, ZrN and TaN, and neither had a silicide or an antisite.", "lab_check": "Too few measurements could be compared to pass or fail our segregation energies in conducting compounds. Against the only one, a loosely measured free energy in NiAl, r²SCAN bound the guest too strongly, by 438% of the measured size.", "clean_boundary": {"method": "r²SCAN", "crystal": "MnP type", "disorientation_deg": 83.43, "energy_J_m2": 0.748, "excess_volume_A": 0.21, "work_of_separation_J_m2": 3.09, "roomiest_hole_radius_A": 2.15, "roomiest_hole_radius_in_the_bulk_A": 1.93, "repeat_in_coincidence_cells": 1, "found_by": "A search of 1,863 trials on interatomic potentials, ranked by the learned PET-MAD, varied the grains' slide, the boundary's number of atoms and its repeat, at the crystal's composition. r²SCAN relaxed the lowest candidates, and this is the lowest of those that ended soundly, or the simplest that ties with it."}, "in_the_perfect_crystal": [{"form": "in place of Si", "r²SCAN": {"site_without_the_guest": {"neighbours": "6 Ni at a mean 2.34 Å and 4 Si at a mean 2.91 Å", "Voronoi_volume_A3": 12.3}, "guest_to_neighbours_A": {"Ni": [2.41, 2.43, 2.43, 2.48, 2.48, 2.5], "Si": [2.79, 2.79, 3.11, 3.19, 3.31, 3.31, 3.37, 3.37, 3.4, 3.4]}, "guest_Voronoi_volume_A3": 14.0, "largest_move_of_the_host_A": 0.14, "guest_Bader_charge_e": 0.38}}], "at_the_boundary": [{"form": "in place of Si, 1.6 Å from the plane", "such_places_per_nm2": 5.25, "r²SCAN": {"site_without_the_guest": {"neighbours": "6 Ni at a mean 2.35 Å and 3 Si at a mean 2.80 Å", "Voronoi_volume_A3": 12.5}, "guest_to_neighbours_A": {"Ni": [2.43, 2.46, 2.48, 2.51, 2.52, 2.54], "Si": [2.79, 2.83, 3.1, 3.26, 3.33, 3.34, 3.38, 3.4, 3.43]}, "guest_Voronoi_volume_A3": 14.6, "largest_move_of_the_host_A": 0.27, "guest_Bader_charge_e": 0.3, "segregation_energy_eV": -0.52}}, {"form": "in place of Si, 1.3 Å from the plane (the roomiest site)", "such_places_per_nm2": 5.25, "r²SCAN": {"site_without_the_guest": {"neighbours": "5 Ni at a mean 2.31 Å and 6 Si at a mean 2.95 Å", "Voronoi_volume_A3": 13.1}, "guest_to_neighbours_A": {"Ni": [2.39, 2.42, 2.47, 2.47, 2.57], "Si": [2.71, 2.83, 2.87, 3.24, 3.28, 3.34]}, "guest_Voronoi_volume_A3": 15.4, "largest_move_of_the_host_A": 0.24, "guest_Bader_charge_e": 0.36, "segregation_energy_eV": -0.4}}, {"form": "in place of Si, 1.3 Å from the plane", "such_places_per_nm2": 5.25, "r²SCAN": {"site_without_the_guest": {"neighbours": "6 Ni at a mean 2.35 Å and 3 Si at a mean 2.79 Å", "Voronoi_volume_A3": 12.5}, "guest_to_neighbours_A": {"Ni": [2.44, 2.46, 2.46, 2.47, 2.48, 2.58], "Si": [2.76, 2.81, 3.15, 3.21, 3.22, 3.41, 3.44, 3.44]}, "guest_Voronoi_volume_A3": 14.5, "largest_move_of_the_host_A": 0.2, "guest_Bader_charge_e": 0.36, "segregation_energy_eV": -0.35}}, {"form": "in place of Si, 1.1 Å from the plane", "such_places_per_nm2": 5.25, "r²SCAN": {"site_without_the_guest": {"neighbours": "5 Ni at a mean 2.35 Å and 2 Si at a mean 2.41 Å", "Voronoi_volume_A3": 12.8}, "guest_to_neighbours_A": {"Ni": [2.42, 2.45, 2.51, 2.51, 2.59], "Si": [2.44, 2.78]}, "guest_Voronoi_volume_A3": 15.3, "largest_move_of_the_host_A": 0.34, "guest_Bader_charge_e": 0.03, "segregation_energy_eV": -0.19}}, {"form": "in place of Si, 3.5 Å from the plane (the tightest site)", "such_places_per_nm2": 5.25, "r²SCAN": {"site_without_the_guest": {"neighbours": "6 Ni at a mean 2.32 Å and 6 Si at a mean 3.04 Å", "Voronoi_volume_A3": 12.1}, "guest_to_neighbours_A": {"Ni": [2.4, 2.42, 2.43, 2.48, 2.49, 2.5], "Si": [2.78, 2.81, 3.11, 3.23, 3.26, 3.29, 3.3, 3.36, 3.4, 3.41]}, "guest_Voronoi_volume_A3": 14.0, "largest_move_of_the_host_A": 0.23, "guest_Bader_charge_e": 0.41, "segregation_energy_eV": -0.01}}], "lowest_form": {"segregation_energy_eV": {"r²SCAN": -0.52, "PBEsol": -0.49, "RPBE": -0.45}, "agreement": "The methods agree on the sign. In r²SCAN, PBEsol and RPBE the boundary binds the guest. They span 0.07 eV, or 13% of the largest."}, "cohesion": {"method": "The cell is parted at the weakest cut that was found for the clean boundary (others may be as weak) by 13 Å of vacuum, with a dipole correction, and relaxed. The change in the work of separation is the guest's energy on the faces less that in its lowest form at the boundary (Rice and Wang's measure), so a positive one strengthens it and a negative one embrittles it. This is ideal brittle parting, with no plasticity, and it matters only as far as the guest gathers there. r²SCAN relaxed 6 of the potential's forms on the faces.", "lab_check": "Too few measurements could be compared to pass or fail our changes to cohesion in conducting compounds. r²SCAN had the right sign for 0 of 2 guests that mechanical tests find to strengthen NiAl's boundaries, or for 2 of 2 with the guest left where the cut finds it. No other compound was checked.", "with_the_guest_in_its_lowest_form_on_or_just_under_either_face": {"form": "in place of Si, 0.6 Å beyond the outermost plane of a face that ends in Ni and Si", "r²SCAN": {"site_without_the_guest": {"neighbours": "4 Ni at a mean 2.30 Å and 1 Si at a mean 2.45 Å"}, "guest_off_that_site_A": 0.62, "guest_to_neighbours_A": {"Ni": [2.55, 2.6, 2.65, 2.66], "Si": [2.79, 3.29, 3.32]}, "largest_move_of_the_host_A": 0.07, "guest_Bader_charge_e": 0.24, "change_in_work_function_eV": -0.02, "segregation_energy_eV": -2.39}, "change_in_work_of_separation_eV_per_guest": {"r²SCAN": -1.87, "PBEsol": -1.77, "RPBE": -1.73}, "at_this_coverage": {"r²SCAN": {"J_m2": -0.26, "percent_of_the_clean_work": -8.5}}, "agreement": "The methods agree on the sign. In r²SCAN, PBEsol and RPBE it lowers the work of separation of the boundary. They span 0.14 eV, or 7% of the largest."}, "with_the_guest_left_where_that_cut_finds_it": {"form": "1.2 Å beyond the outermost plane of a face that ends in Ni, with one Si site left empty on the other face", "r²SCAN": {"site_without_the_guest": {"neighbours": "4 Ni at a mean 2.37 Å and 2 Si at a mean 2.57 Å"}, "guest_to_neighbours_A": {"Ni": [2.52, 2.59, 2.72], "Si": [2.7, 2.98]}, "largest_move_of_the_host_A": 0.7, "guest_Bader_charge_e": 0.08, "change_in_work_function_eV": 0.05, "segregation_energy_eV": -2.05}, "change_in_work_of_separation_eV_per_guest": {"r²SCAN": -1.53, "PBEsol": -1.23, "RPBE": -1.44}, "at_this_coverage": {"r²SCAN": {"J_m2": -0.21, "percent_of_the_clean_work": -6.9}}, "agreement": "The methods agree on the sign. In r²SCAN, PBEsol and RPBE it lowers the work of this parting, which isn't the easiest. They span 0.30 eV, or 20% of the largest."}}, "structure": {"about": "The lowest form at the boundary, relaxed in r²SCAN, in Å, from the guest outwards. The boundary is normal to z.", "cell": [[10.385, 6.233, 0.0], [-7.94, 6.233, 0.0], [0.0, 0.0, 25.423]], "atoms": "Sb 0.00 0.00 0.00; Ni 0.39 1.65 1.74; Ni -0.83 -2.30 0.29; Ni -1.92 1.57 0.10; Ni 2.26 0.34 -1.03; Ni 0.00 0.32 -2.50; Ni 1.38 -1.04 1.87; Si -2.64 -0.74 0.51; Si -0.76 -1.90 -1.95; Si 2.08 2.29 0.28; Si 1.42 -2.91 0.37; Si -2.24 1.09 -2.20; Si -0.09 0.01 3.34; Si -0.41 3.34 0.33; Si 1.71 -1.23 -2.67; Si 1.42 2.09 -2.32; Ni -0.84 2.86 -2.06; Si 3.58 -0.66 0.48; Ni -0.77 -2.21 2.93; Si -2.48 -0.65 2.76; Ni -3.01 -2.21 -1.17; Ni 3.09 -2.19 -1.13; Ni -1.82 1.55 3.18; Ni 0.98 -3.36 -2.05; Ni -3.99 0.33 -0.90; Ni -2.14 -0.90 -3.40; Si 2.10 2.33 3.00; Ni 1.27 4.02 -1.13; Si 1.45 -2.99 2.99; Si -0.39 3.39 2.97; Ni 4.29 1.53 0.04; Si -2.25 -3.98 0.26; Si 3.62 -0.66 2.76; Ni 2.14 0.33 4.13; Si 3.93 1.13 -2.27; Si -4.09 2.32 0.28; Ni 0.00 -4.72 0.06; Si -0.41 -0.17 -4.74; Ni 0.99 1.61 -4.59; Ni -1.15 -3.43 -3.67; Ni -4.82 -0.99 1.64; Si -4.39 -1.19 -2.65; Ni 3.98 -0.91 -3.38; Ni 3.50 4.02 0.32; Ni 1.85 -0.93 -4.94; Si -2.22 -3.92 2.94; Si -0.72 3.12 -4.35; Si 1.11 -3.11 -4.35; Ni -2.98 2.83 -3.63; Si -4.04 2.31 2.95; Si -0.72 -1.84 5.14; Si -4.67 -2.90 0.31; Si -2.86 -4.18 -2.30; Ni 4.30 1.54 3.19; Ni 3.15 2.85 -3.67; Si -0.40 -5.16 -2.20; Si -4.71 2.08 -2.28; Si -2.87 0.85 -4.80; Si -0.11 5.01 -2.64; Ni 0.00 0.33 5.66; Ni -0.01 -4.72 3.20; Ni -3.96 0.33 4.12; Ni -2.99 -2.18 4.38; Ni 5.31 -2.20 0.33; Ni 3.11 -2.19 4.38; Si 1.77 5.55 0.49; Si 3.24 0.84 -4.80; Si 3.55 4.38 -1.89; Si -2.23 1.10 5.44; Si 5.38 -1.85 -1.88; Si 6.01 -0.01 -0.04; Si 1.41 2.08 5.53; Ni -0.84 2.88 5.31; Ni 3.52 4.03 2.93; Ni 1.30 4.06 4.41; Ni -5.74 1.54 1.63; Si -6.20 -0.02 -0.04; Si -4.65 -2.91 2.93; Si 1.72 -1.20 5.88; Si -2.55 -2.46 -5.16; Ni -0.29 -2.16 -5.87; Ni 5.29 2.89 -2.08; Ni 0.99 -3.37 5.32; Ni -1.14 1.59 -6.12; Si 1.77 5.55 2.76; Ni 5.33 -2.20 2.93; Ni -6.11 0.33 -2.38; Ni 6.12 0.31 -2.40; Ni -4.26 -0.92 -4.94; Si 1.72 3.78 -5.16; Ni 2.15 5.31 -3.38; Si 3.56 -2.46 -5.14; Si 3.88 1.10 5.44; Ni 6.46 1.56 1.62; Si 6.03 -0.01 3.28; Ni -2.13 -0.90 6.62; Si -6.19 -0.01 3.30; Ni -5.12 1.60 -4.57; Si 1.11 1.88 -6.87; Ni 0.01 5.29 -4.93; Si -1.03 -5.42 -4.79; Si -4.99 -3.09 -4.37; Si -1.05 -0.41 -7.30; Si 5.70 -0.17 -4.71; Si -4.38 -1.20 5.87; Ni -2.13 4.08 -5.86; Si -2.86 -4.15 5.51; Si 1.42 -1.39 -7.22; Si -0.41 -5.15 5.45; Si -4.69 2.08 5.51; Ni 7.41 -0.96 1.62; Ni 2.83 0.35 -7.11; Si 5.39 -1.83 5.13; Ni 0.68 -4.65 -6.11; Si -0.11 5.05 5.89; Ni -1.15 -3.40 6.87; Ni 3.98 -0.90 6.62; Ni -3.28 0.35 -7.10; Si -0.41 -0.16 7.95; Ni -2.98 2.84 6.87; Ni 5.28 2.88 5.30; Ni 0.98 1.61 7.81; Si -6.51 -0.17 -4.70; Ni 4.97 1.58 -6.12; Ni 3.13 2.83 6.88; Ni -2.44 -2.20 -7.44; Si -0.72 3.14 7.59; Si 1.11 -3.09 7.60; Ni 8.25 0.30 -0.89; Ni 6.11 0.33 5.62; Ni -6.11 0.33 5.64; Si -2.56 2.52 -7.60; Ni 1.84 -0.92 8.17; Si -0.73 -3.72 -7.60; Si -2.87 0.85 8.02; Ni 3.67 -2.20 -7.43; Ni 7.10 1.60 -4.58; Ni 0.69 0.36 -8.62; Ni 1.84 4.04 -7.44; Si 3.24 0.84 8.02; Si -5.00 1.87 -6.85; Si -0.41 4.84 -7.21; Si -4.69 -1.39 -7.22; Si -3.16 -4.36 -6.86; Si -6.82 -1.83 5.14; Si 3.55 2.52 -7.60; Ni 2.15 5.32 6.63; Ni -0.29 2.87 -8.35; Si 5.06 -0.42 -7.29; Ni -6.40 -2.15 -5.87; Si -2.56 -2.45 8.38; Ni 1.55 -3.37 -8.34; Ni 8.25 0.33 4.12; Ni -4.26 -0.92 8.16; Ni -1.45 -5.89 -7.10; Ni -0.30 -2.15 9.10; Si 1.72 3.78 8.38; Si 3.55 -2.45 8.38; Ni -5.13 1.61 7.80; Ni -1.15 1.59 9.35; Si -4.99 -3.09 7.58; Ni -1.46 -0.85 -9.55; Si -1.04 -5.39 8.02; Ni 0.01 5.31 8.17; Si 5.70 -0.16 7.94; Si 2.91 0.69 -9.45; Si 0.76 -1.63 -9.77; Si -3.20 0.69 -9.45; Si -0.79 1.35 -9.97; Ni -4.56 -3.36 -8.34; Ni -5.42 0.36 -8.62; Ni -2.13 4.09 9.09; Si -7.15 -0.41 -7.29; Si -6.52 -0.16 7.95; Si 1.11 1.88 10.09; Ni -0.69 -3.34 -9.80; Ni 0.69 -4.64 9.35; Ni -2.52 2.90 -9.80; Si 1.37 3.59 -9.80; Si -2.90 -2.64 -9.80; Si -1.05 -0.41 10.52; Si 1.42 -1.39 10.45; Si 3.21 -2.64 -9.80; Ni 4.64 -0.85 -9.55; Ni 7.09 1.61 7.80; Ni 4.96 1.59 9.34; Ni 2.83 0.35 10.33; Ni 3.59 2.90 -9.80; Ni -3.28 0.35 10.33; Si -1.07 4.61 -9.77; Ni 6.80 0.35 -8.61; Si -1.37 -5.54 -9.45; Ni -2.44 -2.19 10.66; Si -5.35 -1.63 -9.77; Ni 1.51 1.66 -11.10; Ni -6.40 -2.15 9.09; Si 5.32 1.35 -9.97; Ni 2.45 -0.88 -11.10; Si -2.56 2.52 10.83; Si -5.00 1.88 10.08; Si -3.17 -4.35 10.08; Si -0.73 -3.71 10.83; Ni 3.67 -2.19 10.66; Si -0.41 4.84 10.45; Si -4.69 -1.39 10.44; Ni 1.84 4.04 10.67; Si 3.55 2.52 10.83; Si 5.06 -0.41 10.52; Ni -3.66 -0.88 -11.10; Ni 0.69 0.36 11.85; Ni -0.29 2.87 11.57; Ni -1.45 -5.88 10.33; Ni -4.60 1.66 -11.10; Ni 1.55 -3.36 11.57; Si -6.90 1.35 -9.97; Ni -7.57 -0.85 -9.55; Ni -2.76 -4.58 -11.10; Si -0.79 1.35 -12.23; Ni 0.62 5.36 -11.10; Si 0.76 -1.63 -12.43; Si -7.15 -0.41 10.52; Ni -1.46 -0.85 -12.65; Ni -0.69 -3.34 -12.40; Ni -4.56 -3.36 11.57; Ni -2.52 2.90 -12.40; Si 1.37 3.59 -12.40; Si -2.90 -2.64 -12.40; Si 2.91 0.69 12.67; Ni -5.42 0.36 11.84; Si 3.21 -2.64 -12.40; Si -3.20 0.69 12.67; Ni 3.59 2.90 -12.40; Si -1.07 4.61 -12.43; Si 5.32 1.35 -12.23; Ni 4.64 -0.85 -12.65; Si -5.35 -1.63 -12.43; Ni 6.80 0.36 11.84; Si -1.37 -5.54 12.67; Si -6.90 1.35 -12.23; Ni -7.57 -0.85 -12.65"}, "run_times": ["relaxations with the learned potential PET-MAD, which propose the guest's sites, 3 runs (96 to 240 atoms): 64 to 559 s each on 16 vCPUs (AMD EPYC, Intel Xeon).", "r²SCAN relaxation, 2 runs (96 atoms): 78 to 98 s each on 8 vCPUs (AMD EPYC).", "r²SCAN single point, with a search for lower electronic states, in the DFT code, 2 runs (96 atoms): 336 to 394 s each on 8 vCPUs (AMD EPYC).", "PBEsol stresses of the perfect crystal, for its lattice, in the DFT code (8 atoms): 54 s on 16 vCPUs (AMD EPYC).", "PBEsol single point, with a search for lower electronic states, in the DFT code, 2 runs (96 atoms): 165 to 200 s each on 8 vCPUs (AMD EPYC).", "RPBE stresses of the perfect crystal, for its lattice, in the DFT code (8 atoms): 49 s on 16 vCPUs (AMD EPYC).", "RPBE single point, with a search for lower electronic states, in the DFT code, 2 runs (96 atoms): 156 to 172 s each on 8 vCPUs (AMD EPYC).", "r²SCAN relaxation, 2 runs (240 atoms): 13 to 20 s each on one H200.", "r²SCAN relaxation, 6 runs (240 atoms): 188 to 813 s each on 16 vCPUs (AMD EPYC, Intel Xeon).", "r²SCAN single point, with a search for lower electronic states, in the DFT code, 3 runs (240 atoms): 59 to 109 s each on one H100.", "r²SCAN single point, with a search for lower electronic states, in the DFT code, 5 runs (240 atoms): 744 to 2,011 s each on 32 vCPUs (AMD EPYC, Intel Xeon).", "PBEsol single point, with a search for lower electronic states, in the DFT code, 3 runs (240 atoms): 36 to 45 s each on one H100.", "PBEsol single point, with a search for lower electronic states, in the DFT code, 2 runs (240 atoms): 35 to 40 s each on one H200.", "RPBE single point, with a search for lower electronic states, in the DFT code, 3 runs (240 atoms): 35 to 55 s each on one H100.", "RPBE single point, with a search for lower electronic states, in the DFT code, 2 runs (240 atoms): 29 to 43 s each on one H200.", "r²SCAN relaxation, 8 runs (240 atoms): 18 to 28 s each on one H100.", "r²SCAN single point, with a search for lower electronic states, in the DFT code (240 atoms): 107 s on one H200."]}